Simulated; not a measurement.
{"formula": "KAsSeS", "space_group": "Cc", "property": "orbital make-up of the electronic states", "method": {"name": "r²SCAN+rVV10, with Löwdin's projections of the states", "program": "our DFT code", "known_error": "In our tests on 61 crystals, our DFT code and VASP agreed within 0.05 eV on a centre and 1 point on a share nine times in ten, but another choice of orbitals often changes a share by 10 to 60% of itself, and typically moves a centre by 0.1 eV, or by 0.3 for an early metal's d and 0.7 for a metal's p."}, "notes": ["Our DFT code projects the states on free atoms' orbitals, made orthogonal by Löwdin's method, and our own script averages over energy, so counts and shares are approximate.", "A shell's centre is the mean energy of the middle 80% of its filled states, over all its element's atoms, and its marks are the means around their 10% and 90% points. Its count includes its share of the bonds, so a formally empty shell has one too.", "Energies are from the valence-band top, and states are counted down to −17 eV. A shell may have gaps between its marks, so its centre is a mean and needn't be a level. Weight in a distant band can pull a mark far out, and the centre too.", "The shares of the highest filled and the lowest empty state are means over any states that are degenerate with them. Those within 0.3 eV can differ, since a flatter band nearby can outweigh that state.", "The rest of the states lies in shells that aren't named, such as most elements' outer s, or in no orbital, as between the atoms. Most metals' empty p shells aren't projected on, so their neighbours' counts and shares take in part of that weight.", "These states are calculated without spin–orbit coupling, which would split Se 4p.", "The remaining notes are on the crystal's structure and ground state.", "The gap in r²SCAN+rVV10 is typically 20 to 30% too narrow, by our tests."], "caution": "The crystal's structure or ground state is in some doubt; see the notes after the results.", "values": {"filled_shells": {"K 3p": {"electrons_per_atom": 6.0, "centre_eV": -12.78, "lower_mark_eV": -13.0, "upper_mark_eV": -12.5}, "As 4s": {"electrons_per_atom": 1.8, "centre_eV": -10.33, "lower_mark_eV": -14.3, "upper_mark_eV": -3.5}, "As 4p": {"electrons_per_atom": 2.9, "centre_eV": null, "lower_mark_eV": null, "upper_mark_eV": -1.3}, "Se 4p": {"electrons_per_atom": 4.5, "centre_eV": -2.09, "lower_mark_eV": -5.4, "upper_mark_eV": -0.4}, "S 3p": {"electrons_per_atom": 4.8, "centre_eV": -1.62, "lower_mark_eV": -4.6, "upper_mark_eV": -0.3}}, "shares_within_0.3_eV_of_the_valence_band_top_percent": {"S 3p": 46, "Se 4p": 34, "As 4p": 12, "As 4s": 6, "the rest": 3}, "shares_within_0.3_eV_of_the_conduction_band_bottom_percent": {"As 4p": 47, "Se 4p": 26, "S 3p": 10, "As 4s": 5, "the rest": 13}, "shares_of_the_highest_filled_state_percent": {"Se 4p": 41, "As 4p": 24, "S 3p": 23, "As 4s": 8, "the rest": 3}, "shares_of_the_lowest_empty_state_percent": {"As 4p": 45, "Se 4p": 26, "S 3p": 12, "As 4s": 6, "the rest": 11}}, "structure": {"cell": {"a": 12.925, "b": 6.184, "c": 6.066, "beta": 106.03}, "sites": [["K", "4a", 0, 0.2374, 0], ["As", "4a", 0.2282, 0.2895, 0.651], ["Se", "4a", 0.2709, 0.3328, 0.0742], ["S", "4a", 0.0555, 0.2649, 0.5334]], "relaxed_in": "r²SCAN+rVV10", "starting_structure": "a calculated one, made by putting other elements into a structure from the Materials Project or the Crystallography Open Database and relaxing it with the learned potential PET-OMat"}, "ground_state": {"method": "r²SCAN+rVV10", "program": "our DFT code", "energy_above_hull_meV_per_atom": 7, "magnetic_order": "none"}, "notes_on_the_results": {"notes": ["Part of As 4p lies far down, among the s bands, which pull its lower mark down to −10.9 eV, and can pull its centre too, which comes out at −3.82 eV, so neither is given as a value.", "The highest energy at which K 3p holds most of the states is −12.60 eV, and the next band begins 0.20 eV above that.", "The remaining notes are on the crystal's structure and ground state.", "The crystal's relaxation moved far from the starting structure."]}, "run_times": {"this_property": ["Our DFT code, r²SCAN+rVV10 single point with density of states (8 atoms, 5×5×5 k-mesh, 10×10×10 k-mesh for the density of states): 92 s on 16 vCPUs (Intel Xeon)."]}}